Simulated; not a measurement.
{"formula": "C16H10CdCl2N10S2", "space_group": "P-1", "property": "effective masses", "method": {"name": "r²SCAN+rVV10 without spin–orbit coupling or phonons, as the bare bands' conductivity masses, averaged over each edge's carriers at 300 K", "program": "The DFT code and BoltzTraP2 26.3.1"}, "notes": ["A carrier's mass is the harmonic mean over directions.", "The distance to the next band is the least at one k-point, among the states within 0.1 eV of the edge.", "Values are capped at 50 mₑ. A heavier mass is only rough, and the interpolation's noise can make it far too light.", "Coordinates of k are in the reciprocal axes of the conventional cell.", "The remaining notes are on the crystal's structure and ground state.", "The gap in r²SCAN+rVV10 is typically 20 to 30% too narrow, by our tests."], "caution": "Some of these results are doubtful; see the notes after them.", "structure": {"cell": {"a": 5.709, "b": 7.663, "c": 12.187, "alpha": 107.05, "beta": 90.59, "gamma": 90.99}, "sites": [["Cd", "1a", 0, 0, 0], ["C", "2i", 0.0069, 0.1286, 0.2823], ["C", "2i", 0.0314, 0.394, 0.7127], ["C", "2i", 0.0689, 0.7914, 0.5085], ["C", "2i", 0.1655, 0.7196, 0.3127], ["C", "2i", 0.1673, 0.4044, 0.6207], ["C", "2i", 0.2198, 0.8158, 0.4258], ["C", "2i", 0.2993, 0.0348, 0.7726], ["C", "2i", 0.4993, 0.7625, 0.957], ["N", "2i", 0.1056, 0.9682, 0.8119], ["N", "2i", 0.1156, 0.8811, 0.626], ["N", "2i", 0.1226, 0.3149, 0.5122], ["N", "2i", 0.3125, 0.9855, 0.6601], ["N", "2i", 0.3229, 0.1848, 0.0708], ["H", "2i", 0.0789, 0.4727, 0.7996], ["H", "2i", 0.1696, 0.204, 0.287], ["H", "2i", 0.2774, 0.7309, 0.2438], ["H", "2i", 0.3736, 0.9035, 0.4479], ["H", "2i", 0.4309, 0.1201, 0.8283], ["S", "2i", 0.2532, 0.6905, 0.9972], ["Cl", "2i", 0.414, 0.547, 0.6488]], "relaxed_in": "r²SCAN+rVV10", "starting_structure": "a measured one from the Crystallography Open Database"}, "values": {"electron_mass_mₑ": 4.3, "electron_masses_by_direction_mₑ": {"at 6° from b": 1.8, "at 5° from a": 6.7, "normal to the ab plane": "over 50"}, "electron_density_of_states_mass_mₑ": 4.8, "effective_density_of_conduction_states_at_300_K_per_cm3": 2.7e+20, "conduction_bottom_at": "zone-boundary point k = (0.5, −0.5, 0.5)", "distance_to_the_next_conduction_band_eV": 0.48, "hole_mass_mₑ": 4.5, "hole_masses_by_direction_mₑ": {"at 23° from a": 2.0, "at 13° from [110]": 6.0, "normal to the ab plane": "over 50"}, "hole_density_of_states_mass_mₑ": 6.4, "effective_density_of_valence_states_at_300_K_per_cm3": 4.1e+20, "valence_top_at": "zone-boundary point k = (0.5, 0, −0.5)", "distance_to_the_next_valence_band_eV": 0.16}, "ground_state": {"method": "r²SCAN+rVV10", "program": "dft", "energy_above_hull_meV_per_atom": 308, "magnetic_order": "none"}, "notes_on_the_results": {"notes": ["Electrons, whose edge lies at the zone-boundary point k = (0.5, −0.5, 0.5): 1.83 mₑ at 6° from b, 6.73 at 5° from a and 140 normal to the ab plane, with a harmonic mean of 4.27. Their density-of-states mass, with all bands and valleys, is 4.83 mₑ. At the edge's own wavevector, the next band lies 0.70 eV higher. Among the states within 0.1 eV of the edge, that vertical distance falls to about 0.48 eV.", "Holes, whose edge lies at the zone-boundary point k = (0.5, 0, −0.5): 2.04 mₑ at 23° from a, 6.05 at 13° from [110] and 96 normal to the ab plane, with a harmonic mean of 4.50. Their density-of-states mass, with all bands and valleys, is 6.41 mₑ. At the edge's own wavevector, the next band lies 0.35 eV lower. Among the states within 0.1 eV of the edge, that vertical distance falls to about 0.16 eV.", "HSE06 puts the valence top at zone-boundary point k = (0, 0.5, −0.5), so the holes' masses may differ from these.", "The remaining notes are on the crystal's structure and ground state.", "Its volume ends 5% smaller than in the measured structure from which it began. The calculation leaves out thermal and zero-point expansion."], "on_the_method": {"known_error": "We have no test on bands as narrow as its electrons' and holes', whose masses depend strongly on the functional, and whose real carriers often hop as small polarons."}}, "run_times": {"this_property": ["r²SCAN+rVV10 single point with band energies, 5 runs (41 atoms, 24 k-points): from 18 s (bands at 55 k-points) to 46 s (bands at 320 k-points) on 16 vCPUs (AMD EPYC), summing to 2.8 min.", "BoltzTraP2, band interpolation and Boltzmann transport (41 atoms, 6 bands, 434 irreducible k-points): 4 s on 4 vCPUs (AMD EPYC).", "Together these used 44 vCPU-minutes."]}}